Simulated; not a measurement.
{"formula": "BaIrGe2", "space_group": "Cmcm", "property": "orbital make-up of the electronic states", "method": {"name": "r²SCAN, with Löwdin's projections of the states", "program": "our DFT code", "known_error": "In our tests on 61 crystals, our DFT code and VASP agreed within 0.05 eV on a centre and 1 point on a share nine times in ten, but another choice of orbitals often changes a share by 10 to 60% of itself, and typically moves a centre by 0.1 eV, or by 0.3 for an early metal's d and 0.7 for a metal's p."}, "notes": ["Our DFT code projects the states on free atoms' orbitals, made orthogonal by Löwdin's method, and our own script averages over energy, so counts and shares are approximate.", "A shell's centre is the mean energy of the middle 80% of its filled states, over all its element's atoms, and its marks are the means around their 10% and 90% points. Its count includes its share of the bonds, so a formally empty shell has one too.", "Energies are from the Fermi level, and states are counted down to −12 eV, or −17 for Ba 5p, Ge 4s and Ge 4p. A shell may have gaps between its marks, so its centre is a mean and needn't be a level. Weight in a distant band can pull a mark far out, and the centre too.", "Densities of states are of both spins, and are converged to about 5%, except beside narrow peaks and in dips. Those at the Fermi level are averaged over about 0.1 eV, so beside a steep edge they take in its tail.", "The rest of the states lies in shells that aren't named, such as most elements' outer s, or in no orbital, as between the atoms. Most metals' empty p shells aren't projected on, so their neighbours' counts and shares take in part of that weight.", "The empty d shell of Ba is projected on for the shares, and not for the counts.", "The d shell of Ba is wide enough to take in part of the neighbours' states, so its weight at the Fermi level can be too high.", "These states are calculated without spin–orbit coupling, which would split Ba 5p and Ir 5d."], "values": {"filled_shells": {"Ba 5p": {"electrons_per_atom": 6.0, "centre_eV": -13.79, "lower_mark_eV": -14.2, "upper_mark_eV": -12.9}, "Ir 5d": {"electrons_per_atom": 8.2, "centre_eV": -2.83, "lower_mark_eV": -5.4, "upper_mark_eV": -1.1}, "Ge 4s": {"electrons_per_atom": 1.5, "centre_eV": -8.55, "lower_mark_eV": -11.1, "upper_mark_eV": -3.0}, "Ge 4p": {"electrons_per_atom": 3.0, "centre_eV": -3.2, "lower_mark_eV": -7.8, "upper_mark_eV": -0.6}}, "states_at_the_fermi_level_per_eV_per_atom": 0.39, "mean_states_per_eV_per_atom_in_ranges_from_the_fermi_level": {"−1.5 to 0 eV": 0.59, "−0.3 to 0 eV": 0.42, "0 to 0.3 eV": 0.41, "0 to 1.5 eV": 0.35}, "shares_at_the_fermi_level_percent": {"Ge 4p": 38, "Ir 5d": 30, "Ba 5d": 21, "Ge 4s": 4, "the rest": 7}, "states_at_the_fermi_level_per_eV_per_atom_of_its_element": {"Ba 5d": 0.33, "Ir 5d": 0.46, "Ge 4s": 0.031, "Ge 4p": 0.3}}, "structure": {"cell": {"a": 4.115, "b": 12.499, "c": 7.131}, "sites": [["Ba", "4c", 0, 0.055, 0.25], ["Ir", "4c", 0, 0.7834, 0.25], ["Ge", "8f", 0, 0.3254, 0.0522]], "relaxed_in": "r²SCAN", "starting_structure": "a calculated one from the Alexandria database"}, "ground_state": {"method": "r²SCAN", "program": "our DFT code", "energy_above_hull_meV_per_atom": 62, "magnetic_order": "none"}, "notes_on_the_results": {"notes": ["Within 1.5 eV of the Fermi level the density of states, per eV and atom and averaged over about 0.1 eV, is highest (0.93) at the lower end of that range. Within 1.5 eV of the Fermi level it is lowest (0.24) at +0.95 eV."]}, "run_times": {"this_property": ["Our DFT code, r²SCAN single point with density of states, 2 runs (8 atoms, 405 k-points, 2,601-point k-mesh for the density of states): 33 s each on 16 vCPUs (AMD EPYC).", "Of these, the runs added for the analysis of the shells (methods run: r²SCAN) used 8.8 vCPU-minutes.", "Of these, the runs added for the analysis of the Fermi level (methods run: r²SCAN) used 8.8 vCPU-minutes.", "A calculation may also rest on runs that weren't added for it."]}}